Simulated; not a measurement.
{"formula": "SrIr2In2", "space_group": "P2_1/m", "property": "orbital make-up of the electronic states", "method": {"name": "r²SCAN, with Löwdin's projections of the states", "program": "our DFT code", "known_error": "In our tests on 61 crystals, our DFT code and VASP agreed within 0.05 eV on a centre and 1 point on a share nine times in ten, but another choice of orbitals often changes a share by 10 to 60% of itself, and typically moves a centre by 0.1 eV, or by 0.3 for an early metal's d and 0.7 for a metal's p."}, "notes": ["Our DFT code projects the states on free atoms' orbitals, made orthogonal by Löwdin's method, and our own script averages over energy, so counts and shares are approximate.", "A shell's centre is the mean energy of the middle 80% of its filled states, over all its element's atoms, and its marks are the means around their 10% and 90% points. Its count includes its share of the bonds, so a formally empty shell has one too.", "Energies are from the Fermi level, and states are counted down to −12 eV, or −17 for In 5s and In 5p. A shell may have gaps between its marks, so its centre is a mean and needn't be a level. Weight in a distant band can pull a mark far out, and the centre too.", "Densities of states are of both spins, and are converged to about 5%, except beside narrow peaks and in dips. Those at the Fermi level are averaged over about 0.1 eV, so beside a steep edge they take in its tail.", "The rest of the states lies in shells that aren't named, such as most elements' outer s, or in no orbital, as between the atoms. Most metals' empty p shells aren't projected on, so their neighbours' counts and shares take in part of that weight.", "The empty d shell of Sr is projected on for the shares, and not for the counts.", "The d shell of Sr is wide enough to take in part of the neighbours' states, so its weight at the Fermi level can be too high.", "These states are calculated without spin–orbit coupling, which would split In 5p and Ir 5d."], "caution": "The crystal's structure or ground state is in some doubt; see the notes after the results.", "values": {"filled_shells": {"Ir 5d": {"electrons_per_atom": 8.2, "centre_eV": -2.27, "lower_mark_eV": -4.3, "upper_mark_eV": -0.9}, "In 5s": {"electrons_per_atom": 1.3, "centre_eV": -5.87, "lower_mark_eV": -8.0, "upper_mark_eV": -2.1}, "In 5p": {"electrons_per_atom": 2.1, "centre_eV": -3.03, "lower_mark_eV": -6.2, "upper_mark_eV": -0.7}}, "states_at_the_fermi_level_per_eV_per_atom": 0.49, "mean_states_per_eV_per_atom_in_ranges_from_the_fermi_level": {"−1.5 to 0 eV": 0.7, "−0.3 to 0 eV": 0.48, "0 to 0.3 eV": 0.51, "0 to 1.5 eV": 0.51}, "shares_at_the_fermi_level_percent": {"Ir 5d": 47, "In 5p": 31, "Sr 4d": 9, "In 5s": 4, "the rest": 9}, "states_at_the_fermi_level_per_eV_per_atom_of_its_element": {"Sr 4d": 0.22, "Ir 5d": 0.57, "In 5s": 0.054, "In 5p": 0.37}}, "structure": {"cell": {"a": 4.678, "b": 4.403, "c": 11.112, "beta": 95.66}, "sites": [["Sr", "2e", 0.1975, 0.25, 0.251], ["Ir", "2e", 0.2814, 0.25, 0.6337], ["Ir", "2e", 0.8656, 0.25, 0.9981], ["In", "2e", 0.3426, 0.25, 0.8767], ["In", "2e", 0.7513, 0.25, 0.5045]], "relaxed_in": "r²SCAN", "starting_structure": "a calculated one from the Alexandria database"}, "ground_state": {"method": "r²SCAN", "program": "our DFT code", "energy_above_hull_meV_per_atom": 56, "magnetic_order": "none"}, "notes_on_the_results": {"notes": ["Within 1.5 eV of the Fermi level the density of states, per eV and atom and averaged over about 0.1 eV, is highest (2.11) at the lower end of that range. Within 1.5 eV of the Fermi level it is lowest (0.46) at the upper end of that range.", "The remaining notes are on the crystal's structure and ground state.", "The crystal lies 56 meV per atom above another structure of this formula, one from OQMD in space group I4/mmm."]}, "run_times": {"this_property": ["Our DFT code, r²SCAN single point with density of states, 2 runs (10 atoms, 256 k-points, 1,260-point k-mesh for the density of states): 55 to 85 s each on 16 vCPUs (Intel Xeon).", "Of these, the runs added for the analysis of the shells (methods run: r²SCAN) used 23 vCPU-minutes.", "Of these, the runs added for the analysis of the Fermi level (methods run: r²SCAN) used 15 vCPU-minutes.", "A calculation may also rest on runs that weren't added for it."]}}